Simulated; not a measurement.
{"formula": "Nb2O5", "space_group": "I4/mmm", "property": "refractive index and optical absorption", "method": {"name": "r²SCAN by independent particles, moved to HSE06's gap, without excitons, local fields, phonons or spin–orbit coupling", "program": "dft", "known_error": "In our tests on 54 crystals with direct gaps over 1.2 eV, it missed the refractive index measured below the gap by 3% on average, while Abbe numbers were about a quarter too high, and absorption near the edge was often only half the measured."}, "notes": ["The onsets share the error of HSE06's gap. In our tests on 25 oxides of early transition metals to which it gave 2 to 4 eV, HSE06 missed the measured gap, mostly an edge of absorption, by 0.4 eV on average, and was usually too wide.", "The remaining notes are on the crystal's structure and ground state.", "A real form can lie above another if it is made at high pressure or temperature. DFT can also misrank two forms, as r²SCAN puts rutile above anatase, and hcp Co above bcc.", "The gap in r²SCAN is typically 20 to 30% too narrow, by our tests."], "caution": "Some of these results are doubtful; see the notes after them.", "structure": {"cell": {"a": 20.461, "c": 3.801}, "sites": [["Nb", "8i", 0.1313, 0, 0], ["Nb", "8i", 0.4003, 0, 0], ["Nb", "16l", 0.1351, 0.2661, 0], ["O", "8h", 0.0697, 0.0697, 0], ["O", "8h", 0.2062, 0.2062, 0], ["O", "8j", 0.0665, 0.5, 0], ["O", "8j", 0.3553, 0.5, 0], ["O", "16l", 0.0693, 0.2098, 0], ["O", "16l", 0.0686, 0.3474, 0], ["O", "16l", 0.2104, 0.3514, 0]], "relaxed_in": "r²SCAN", "starting_structure": "a calculated one from the Materials Project"}, "values": {"refractive_index_at_long_wavelengths": 2.15, "electronic_permittivity": 4.64, "refractive_index_at_589_nm": 2.23, "refractive_index_at_589_nm_by_polarisation": {"across c": 2.22, "along c": 2.25}, "birefringence_at_long_wavelengths": 0.018, "birefringence_at_589_nm": 0.034, "abbe_number": 21, "onset_of_direct_absorption_at_1_per_μm_eV": 4.12, "onset_above_band_gap_eV": 1.26, "onset_of_direct_absorption_at_10_per_μm_eV": 4.49, "direct_absorption_at_589_nm_per_μm": 0, "efficiency_of_an_ideal_solar_cell_0.5_μm_thick_by_direct_absorption_percent": 0.2}, "measured": ["Measured on Nb2O5 (B, C2/c): refractive index 2.64 (at 632.8 nm)."], "ground_state": {"method": "r²SCAN", "program": "dft", "energy_above_hull_meV_per_atom": 16, "magnetic_order": "none"}, "notes_on_the_results": {"notes": ["Every transition is moved up by 0.87 eV, which makes the least direct gap 3.29 eV, as in HSE06. The band gap in HSE06 is 2.86 eV, and without phonons nothing is absorbed between the two.", "The transition across r²SCAN's least direct gap, at Γ, is forbidden or nearly so: its Kane energy 2|p|²/m is under 0.01 eV. The first transition at that point whose mean Kane energy is 1 eV or more lies 0.94 eV higher.", "Direct absorption that is under 1 per μm, but can still matter in a thick piece, begins at the least direct gap of 3.29 eV.", "Some polarisation reaches 1 per μm at 3.82 eV, and at 4.31 eV all of them do, a spread of 0.48 eV. By axis, it is first reached at 4.31 eV across c and 3.82 eV along c.", "Up to 10 eV, the mean ε₂, smoothed, has a peak of 8.6 at 6.7 eV.", "Sunlight (AM1.5G) offers 2.7 mA/cm² above the band gap of 2.86 eV, of which a film 500 nm thick on a mirror, with no reflection at its front, absorbs 0.1. With only the radiative loss of a perfect absorber with that gap, a film's efficiency would be 0.2%. That counts only direct absorption. With so indirect a gap a real film also absorbs with a phonon's help, as silicon does, and could be far more efficient.", "The remaining notes are on the crystal's structure and ground state.", "The crystal lies 16 meV per atom above another structure of this formula, a measured one (COD 1528678) in space group C2/c."]}, "run_times": {"this_property": ["HSE06 single point with band energies (56 atoms, 10 k-points, bands at 1 k-point): 3.4 min on 32 vCPUs (Intel Xeon).", "r²SCAN single point with independent-particle optics, 2 runs (56 atoms, 20 k-points): 24 s (1 k-point for the optics, 159 empty bands) and 11 min (249 empty bands) on 16 vCPUs (AMD EPYC).", "Together these used 4.7 vCPU-hours."]}}